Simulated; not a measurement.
{"formula": "PbPuCl6", "space_group": "R-3", "property": "relaxed structure and formation energy", "method": {"name": "r²SCAN+U (U = 1 eV on Pu)", "program": "dft", "known_error": "On 18 oxides and halides of Np and Pu in our tests, each left out of the fit of its elements' energies, it missed measured formation enthalpies by 0.04 eV per atom on average, but, partly against estimated enthalpies, it put some halides 0.05 to 0.27 too low."}, "notes": ["A learned potential took the relaxation's first steps, and DFT finished it. No distortion of lower symmetry was looked for, except any that an order of spins or orbitals brings, so the crystal may be unstable against one.", "The values with spin–orbit coupling rest on a further run, with no atom moved and the spins started along c. All the others leave it out. Without spin–orbit coupling, the formation energy of a compound of Pb or Bi is probably too low.", "The hull is built from a list of measured and predicted phases of these elements, in the same method. Most of those were relaxed by a learned potential and then loosely by DFT, which in a few left the potential's cell as it was.", "The energies of the metals with a U, and of O₂, F₂ and Cl₂, each have a shift that is fitted to measured formation enthalpies.", "The density takes Pu's mass number as 244.", "The formation energy is relative to fcc Pb, Pu's fitted energy and Cl₂'s fitted energy.", "Our list of phases has no other structure of this formula, so none was compared.", "The moments on plutonium are the spins alone, without the orbital moment, which opposes the spin and is usually as large or larger. The real moments on plutonium, and their order, may be quite different, or they may vanish.", "Plutonium has no stable isotope, so this crystal is radioactive.", "The formation energy isn't corrected for spin–orbit coupling.", "In our tests on NpO₂ and PuO₂, the gap in r²SCAN+U was 0.9 to 1.4 eV too narrow (against the measured gaps in McCleskey et al., J. Appl. Phys. 113, 013515, 2013).", "r²SCAN+U can choose the wrong magnetic order, or give one to a crystal that really has none."], "caution": "Some of these results are doubtful; see the notes after them.", "structure": {"cell": {"a": 6.652, "c": 19.31}, "sites": [["Pb", "3a", 0, 0, 0], ["Pu", "3b", 0, 0, 0.5], ["Cl", "18f", 0.0196, 0.3249, 0.4195]], "relaxed_in": "r²SCAN+U (U = 1 eV on Pu)", "before_relaxation": {"source": "a calculated one from the Open Quantum Materials Database", "space_group": "R-3", "cell": {"a": 6.762, "c": 18.778}, "sites": [["Pb", "3a", 0, 0, 0], ["Pu", "3b", 0, 0, 0.5], ["Cl", "18f", 0.0107, 0.3197, 0.4203]]}}, "values": {"formation_energy_eV_per_atom": -1.775, "energy_above_hull_meV_per_atom": 11, "band_gap_eV": 1.14, "gap_is_direct": false, "least_direct_gap_eV": 1.2, "density_g_per_cm3": 4.47, "volume_Å3_per_atom": 30.83, "magnetic_order": "ferromagnetic", "kind_of_order_is_decided_in_this_method": false, "net_moment_μB_per_formula_unit": 4.0, "band_gap_with_spin_orbit_eV": 1.3, "dimensions_of_bonding": 3, "is_polar": false, "nearest_neighbours_Å": {"Pu–Cl": 2.61, "Pb–Cl": 2.9}, "neighbours": {"Pb": "6 Cl at 2.90 Å [PbCl₆ octahedron]", "Pu": "6 Cl at 2.61 Å [PuCl₆ octahedron]", "Cl": "1 Pu at 2.61 Å and 1 Pb at 2.90 Å"}, "lowest_mixture_of_other_formulas": [{"formula": "PuCl4", "space_group": "I4_1/a", "share_of_atoms": 0.625, "formation_energy_eV_per_atom": -2.027, "structure_is_by_analogy": true}, {"formula": "PbCl2", "space_group": "Pnma", "share_of_atoms": 0.375, "formation_energy_eV_per_atom": -1.383, "structure_is_from": "the Materials Project"}], "energy_above_that_mixture_meV_per_atom": 11}, "notes_on_the_results": {"notes": ["The lowest orders that were compared lie within 1 meV per magnetic atom of each other, so in this method the crystal would order only below about 10 K, if at all, unless other pairs of spins couple more strongly.", "Through its 6 Cl, Pb shares corners with 6 Pu. Through its 6 Cl, Pu shares corners with 6 Pb.", "The magnetic order is undecided, since the lowest states are too close to rank with confidence.", "The gap depends on the order: in r²SCAN+U and on the same k-points, another state, with opposed spins and no net moment, has a gap that is 0.13 eV wider.", "Occupations of the f shells' natural orbitals, out of 1 for each spin, with U = 1 eV on Pu: Pu, majority 0.99 × 4, 0.19 × 2, 0.09 and minority 0.12 × 2, 0.09, 0.04 × 2, 0.03, 0.00. These 5f orbitals are found without spin–orbit coupling, which would mix them, so the real states are combinations of them.", "The electrons with a U may settle in several states, and this is the lowest that a search found in this cell.", "The band gap is indirect, from the zone-boundary point k = (0, 0, 1.5) to the zone-boundary point k = (0, 0.5, 1). Both edges of the gap belong to the majority spin. The least direct gap within one spin lies at the zone-boundary point k = (0, 0, 1.5). Here k is in the reciprocal axes of the conventional cell."]}, "run_times": {"relaxation_and_ground_state": ["The learned potential PET-OMat, first guess at the structure, which DFT may not use (8 atoms): 8 s on 4 vCPUs (AMD EPYC).", "r²SCAN+U single point, 9 runs (spin-polarised): from 16 s (8 atoms, 25 k-points, light settings) to 1.8 min (8 atoms, 196 k-points) on 4 vCPUs (Intel Xeon), summing to 7.4 min.", "r²SCAN+U single point, 3 runs (16 atoms, spin-polarised): from 28 s (32 k-points, light settings) to 2.5 min (100 k-points) on 16 vCPUs (Intel Xeon), summing to 3.6 min.", "r²SCAN+U search for the lowest filling of the orbitals, 2 runs (8 atoms, 16 k-points, spin-polarised, light settings): 25 to 59 s each on 4 vCPUs (Intel Xeon).", "r²SCAN+U relaxation (8 atoms, 50 k-points, spin-polarised, 7 steps): 66 s on 16 vCPUs (Intel Xeon).", "r²SCAN+U single point with band energies, 2 runs (8 atoms, 200 k-points, spin-polarised): 19 s (bands at 33 k-points) and 24 s (bands at 64 k-points) on 16 vCPUs (Intel Xeon).", "r²SCAN+U single point with band energies (8 atoms, 25 k-points, bands at 16 k-points, spin-polarised): 34 s on 4 vCPUs (Intel Xeon).", "r²SCAN+U+SOC single point with band energies, 2 runs (8 atoms, 25 k-points): 36 s (bands at 16 k-points) and 98 s (with a search for the band edges over many further k-points) on 16 vCPUs (Intel Xeon).", "Together these used 2.7 vCPU-hours."]}}